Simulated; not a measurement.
{"formula": "Ti12CoAl3", "space_group": "P4/mmm", "property": "magnetic moments under pressure", "method": {"name": "r²SCAN, from cells of slightly less and more volume with the shape and atoms relaxed, at 0 K", "program": "dft", "known_error": "In our tests of r²SCAN on three strongly magnetic metals, the net moment's fall with pressure was within 12% of the measured one in two of them, but three times too small in YFe₂, and in 29 crystals whose d ln m/d ln V was 1 or more, another meta-GGA found no magnetic order in half, and typically differed by a factor of two in the rest."}, "notes": ["The remaining notes are on the crystal's structure and ground state.", "r²SCAN puts the magnetic metals Cr, Fe and Co too low in energy beside many of their compounds, so one that has been made can seem unstable, most of all where that element is among its competing phases.", "r²SCAN can give a metal moments that are too large, or that the real one lacks, and can choose the wrong order."], "caution": "Some of these results are doubtful; see the notes after them.", "structure": {"cell": {"a": 4.066, "c": 15.71}, "sites": [["Ti", "1a", 0, 0, 0], ["Ti", "1b", 0, 0, 0.5], ["Ti", "2g", 0, 0, 0.243], ["Ti", "4i", 0, 0.5, 0.1166], ["Ti", "4i", 0, 0.5, 0.3725], ["Co", "1c", 0.5, 0.5, 0], ["Al", "1d", 0.5, 0.5, 0.5], ["Al", "2h", 0.5, 0.5, 0.2433]], "relaxed_in": "r²SCAN", "starting_structure": "a calculated one from the Alexandria database"}, "values": {"log_moment_slope_with_log_volume": 6.39, "hydrostatic_bulk_modulus_GPa": 115}, "ground_state": {"method": "r²SCAN", "program": "dft", "energy_above_hull_meV_per_atom": 88, "magnetic_order": "antiferromagnetic", "kind_of_order_is_decided_in_this_method": false}, "notes_on_the_results": {"notes": ["With 2% less and more volume (steps of 0.02 in ln V), and the shape and atoms relaxed, in the same magnetic order, the pressure changes by +2.40 and −2.21 GPa, which is a bulk modulus of 115 GPa. Each 1% of volume changes a by 0.35% and c by 0.30%.", "The integral of the spin density's size, which is 0.28 μB per atom, changes by −11.65% when squeezed and by +13.91% when stretched, so d ln m/d ln V is 6.39.", "Its elastic constants didn't settle whether the structure is mechanically stable, and these results are for it with its symmetry kept.", "The remaining notes are on the crystal's structure and ground state.", "The magnetic order is undecided, since the lowest states are too close to rank with confidence."]}, "run_times": {"this_property": ["r²SCAN relaxation in a fixed cell, 5 runs (64 atoms, 98 k-points, spin-polarised): from 3.5 min (1 step) to 12 min (4 steps) on 16 vCPUs (Intel Xeon), summing to 44 min."]}}